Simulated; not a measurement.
{"formula": "Sc2MgCu2", "space_group": "P4/mbm", "property": "Bader charges", "method": {"name": "r²SCAN, with Bader's analysis of the density", "program": "our DFT code", "known_error": "In our tests on over 100 crystals, our DFT code's and VASP's mean charges of an element differed by 0.01 e in the median, and by about 0.3 e at most, in perchlorates, where our DFT code's match a calculation with all the electrons."}, "notes": ["A Bader charge is not an oxidation state: in a salt it's usually smaller, and in an alloy it also counts how the atoms share the space.", "Our own script averages the atoms' charges, and gives any maximum of the density on a bond between two like atoms of a non-metal or metalloid to those atoms.", "Electrons between the atoms, as in an electride, count as an atom's unless the density has a maximum there."], "structure": {"cell": {"a": 7.389, "c": 3.336}, "sites": [["Sc", "4g", 0.164, 0.664, 0], ["Mg", "2b", 0, 0, 0.5], ["Cu", "4h", 0.3737, 0.8737, 0.5]], "relaxed_in": "r²SCAN", "starting_structure": "a calculated one from the Open Quantum Materials Database"}, "values": {"mean_charges_e": {"Sc": 1.46, "Mg": 1.22, "Cu": -2.07}, "mean_basin_volumes_Å3": {"Sc": 12.4, "Mg": 9.7, "Cu": 28.2}}, "ground_state": {"method": "r²SCAN", "program": "our DFT code", "energy_above_hull_meV_per_atom": 0, "magnetic_order": "none"}, "run_times": {"this_property": ["Our DFT code, r²SCAN single point with Bader charges (10 atoms, 500 k-points): 28 s on 4 vCPUs (AMD EPYC)."]}}